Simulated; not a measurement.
{"formula": "Fr2SnPo3", "space_group": "C2/m", "property": "relaxed structure and formation energy", "method": {"name": "r²SCAN+rVV10", "program": "our DFT code", "known_error": "On compounds with a large volume per atom in our tests, it missed measured formation enthalpies by 0.06 eV per atom and volumes by 1.7% on average."}, "notes": ["The values with spin–orbit coupling rest on a further run, with no atom moved. All the others leave it out. In our tests on six compounds, our DFT code and VASP differed by 0.01 eV per atom on average in the coupling's effect on the formation energy.", "The hull is built from a list of measured and predicted phases of these elements, in the same method. Most of those were relaxed by a learned potential and then loosely by DFT, which in a few left the potential's cell as it was.", "The density takes Po's mass number as 209.", "A label such as Fr1 counts that element's sites, in the structure's order.", "Nearly all the compounds of Fr and Po from which the hull is built are copies of like elements' compounds, so a missing competing phase is likelier than usual.", "Polonium and francium have no stable isotopes, so this crystal is radioactive.", "Its two gaps alone don't show whether spin–orbit coupling has inverted the bands.", "Without spin–orbit coupling, the gap in r²SCAN+rVV10 of a compound of Pb, Bi or Po can be far wider than the real one, as it is in PbTe and Bi₂Te₃.", "With spin–orbit coupling a gap in r²SCAN+rVV10 is usually too narrow, unless the bands are inverted, so it needn't be nearer the real one than the gap without."], "caution": "Some of these results are doubtful; see the notes after them.", "values": {"formation_energy_eV_per_atom": -0.675, "energy_above_hull_meV_per_atom": 28, "band_gap_eV": 0.68, "gap_is_direct": false, "least_direct_gap_eV": 0.72, "density_g_per_cm3": 6.7, "volume_Å3_per_atom": 49.24, "magnetic_order": "none", "formation_energy_with_spin_orbit_eV_per_atom": -0.64, "band_gap_with_spin_orbit_eV": 0.26, "least_direct_gap_with_spin_orbit_eV": 0.49, "dimensions_of_bonding": 3, "is_polar": false, "nearest_neighbours_Å": {"Sn–Po": 2.79, "Fr–Po": 3.86}, "neighbours": {"Fr1": "7 Po at 3.86 to 4.18 Å, 3 Sn (2 at 4.53 and 1 at 4.64 Å) and 1 Fr at 4.59 Å", "Fr2": "9 Po at 3.89 to 4.62 Å, 2 Sn at 4.51 and 4.64 Å and 1 Fr at 4.59 Å [2 more Sn at 5.01 Å]", "Sn": "4 Po (1 at 2.79, 1 at 2.82 and 2 at 2.94 Å) [tetrahedron, angles 93 to 117°]", "Po1": "2 Sn at 2.94 Å (87° apart), 2 Po at 3.78 and 4.26 Å and 6 Fr (2 at 4.18, 2 at 4.35 and 2 at 4.62 Å)", "Po2": "1 Sn at 2.79 Å and 5 Fr (1 at 3.86, 2 at 3.89 and 2 at 4.12 Å)", "Po3": "1 Sn at 2.82 Å, 1 Po at 3.64 Å and 5 Fr at 3.91 to 4.23 Å"}, "lowest_mixture_of_other_formulas": [{"formula": "Fr3SnPo3", "space_group": "C2/c", "share_of_atoms": 0.467, "formation_energy_eV_per_atom": -0.864, "structure_is_by_analogy": true}, {"formula": "Fr2SnPo4", "space_group": "Pnma", "share_of_atoms": 0.467, "formation_energy_eV_per_atom": -0.621, "structure_is_by_analogy": true}, {"formula": "SnPo", "space_group": "Fm-3m", "share_of_atoms": 0.067, "formation_energy_eV_per_atom": -0.144, "structure_is_by_analogy": true}], "energy_above_that_mixture_meV_per_atom": 28}, "structure": {"cell": {"a": 14.887, "b": 8.039, "c": 11.22, "beta": 118.34}, "sites": [["Fr", "4i", 0.1073, 0, 0.3752], ["Fr", "4i", 0.2971, 0, 0.1505], ["Sn", "4i", 0.3858, 0, 0.8056], ["Po", "4g", 0, 0.235, 0], ["Po", "4i", 0.184, 0, 0.7586], ["Po", "4i", 0.4154, 0, 0.5754]], "relaxed_in": "r²SCAN+rVV10", "before_relaxation": {"source": "a guess, made by putting other elements into another crystal's structure, with its cell estimated from like compounds, by learned potentials and a fit to DFT's volumes", "space_group": "C2/m", "cell": {"a": 15.408, "b": 7.991, "c": 11.622, "beta": 120.46}, "sites": [["Fr", "4i", 0.1089, 0, 0.3833], ["Fr", "4i", 0.3003, 0, 0.1534], ["Sn", "4i", 0.3835, 0, 0.8068], ["Po", "4g", 0, 0.2251, 0], ["Po", "4i", 0.1851, 0, 0.7592], ["Po", "4i", 0.4111, 0, 0.5823]]}}, "notes_on_the_results": {"notes": ["DFT reaches this structure both by itself and after a learned potential has taken the relaxation's first steps. No distortion of lower symmetry was looked for, except any that an order of spins or orbitals brings, so the crystal may be unstable against one.", "With a gap as narrow as this crystal's, r²SCAN+rVV10 can put the wrong valley lowest, as it does in Ge.", "The formation energy is relative to bcc Fr (a calculated form, as the solid has never been made), grey Sn and simple cubic Po.", "Another structure of this formula, one built by analogy with a form of K₂SnTe₃, in space group Cmce, lies 8 meV per atom above the crystal.", "The relaxed crystal is itself among the listed phases, one built by analogy with a form of Cs₂SnSe₃.", "No moments survive from a start with parallel spins.", "The band gap is indirect, from a point near k = (0.17, 0, −0.2) to the zone-boundary point k = (1, 0, −0.5). The least direct gap lies at the zone-boundary point k = (1, 0, −0.5). Here k is in the reciprocal axes of the conventional cell."]}, "run_times": {"relaxation_and_ground_state": ["The learned potential PET-MAD, first guess at the structure, which DFT may not use (12 atoms): 11 s on 4 vCPUs (AMD EPYC).", "Our DFT code, r²SCAN+rVV10 single point, 3 runs (12 atoms): from 53 s (3×3×3 k-mesh) to 1.8 min (18 k-points, spin-polarised) on 4 vCPUs (AMD EPYC), summing to 4.3 min.", "Our DFT code, r²SCAN+rVV10 relaxation, 3 runs (12 atoms): from 29 s (72 k-points, 2 steps) to 5.0 min (30 k-points, 23 steps) on 16 vCPUs (AMD EPYC), summing to 6.6 min.", "Our DFT code, r²SCAN+rVV10 single point with band energies, 4 runs (12 atoms, 45 k-points): from 21 s (bands at 35 k-points) to 27 s (bands at 10 k-points) on 16 vCPUs, summing to 1.7 min.", "Our DFT code, r²SCAN+rVV10+SOC single point with band energies, 2 runs (12 atoms, 3×3×3 k-mesh): 2.2 min (bands at 11 k-points) and 18 min (with a search for the band edges over many further k-points) on 16 vCPUs (AMD EPYC).", "Together these used 8.0 vCPU-hours."]}}